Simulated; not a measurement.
{"title": "A matched pair for the selective deposition of Ru: RuCp₂, with no inhibitor, on W(110) and on SiO₂", "precursor": "RuCp₂ [bis(cyclopentadienyl)ruthenium]", "co-reactant": "H₂ [hydrogen]", "series": ["Selective deposition: RuCp₂ [bis(cyclopentadienyl)ruthenium], with no inhibitor, on two surfaces. The first is each member in turn, and the second is amorphous SiO₂ with 4.1 OH per nm²", "Selective deposition: each precursor, with no inhibitor, on two surfaces. The first is bare W(110), and the second is amorphous SiO₂ with 4.1 OH per nm²"], "method": "Plane-wave PAW DFT, on periodic slabs. Learned potentials quenched any glass and proposed the poses and paths, and r²SCAN+rVV10 refined the lowest, so it gives the structures, bond lengths and charges. The other functionals' energies are single points on those structures, with hybrids only where the slab has a gap. A lower pose or path may exist, and only a few sorts of first reaction were searched.", "known_errors": "Such calculations failed our test of whether they predict a measured selectivity. A kinetic rule, which we fixed beforehand, turned their energies into a call of growth on one surface, on the other, or with no selectivity. It was right for 22 of 50 published cases (44%), where always saying “no selectivity” is right for 25. Of the 25 selective cases it got 6 and had 3 backwards, and it called 9 of the other 25 selective. Where all the functionals agreed it was right for 19 of 38. On 24 further cases it got 11, as does that same guess. This tests the slabs, the energies and that rule together, and says nothing of any one energy's accuracy. The simpler comparisons of rates that are given here weren't tested themselves, and neither they nor the methods' agreement should be read as a forecast of whether or where a film grows. Each surface is one small, ideal patch, which is taken to stay as it is. A rate is that of the most reactive site that was found, however scarce, so a face with few such sites can seem as reactive as one with many. Steps, grain boundaries, dirt, later reactions, the precursor's decomposition in the gas and the growth of nuclei are left out, so a ratio of first steps' rates isn't a film's selectivity. This method's transition states missed our check against measurements: r²SCAN+rVV10 put 18 of 19, mostly of small molecules on silicon and metals, lower against the gas than experiments do, and was off by 0.38 eV on average (76% of their mean size, or 3.7 decades in a rate at 250 °C), and rev-vdW-DF2 by 0.30 eV (59%). A second check judged r²SCAN+rVV10's mean errors by pass marks that we fixed beforehand. Its measurements are mostly of small molecules, and its desorptions mostly of weakly bound ones, near 200 K. The 55 free-energy barriers to desorption from metals were 22% off, mostly too high, which passes, but is no better than guessing one value for all (rev-vdW-DF2 was 30% off, mostly too low, and misses). Without Au and Ag r²SCAN+rVV10's error is 32%, which would miss. The 31 on bare oxides and graphite were 18% off, which passes (rev-vdW-DF2 was 29% off, and misses). The 20 prefactors of desorption were 1.5 decades off, mostly too high, which only just passes, but is no better than guessing one value for all. The 16 free-energy barriers to a first reaction on metals were 26% off, mostly too low, which misses (rev-vdW-DF2 was 26% off, mostly too low, and misses). The 14 free-energy barriers to a layer's decomposition on metals were 51% off, mostly too high, which misses, and is no better than guessing one value for all (rev-vdW-DF2 was 50% off, and misses). The worst was four times too high, in a perfect layer that left its fragments no free site, and 3 more layers gave no value. The 10 chances that a precursor reacts at a collision were 4.2 decades off, too high in 8, which misses, and is no better than guessing one value for all (rev-vdW-DF2 was 4.0 decades off, too high in 8, and misses). About half of those references are our estimates from the dose that saturates a face, whereas the calculation is for its best site. The 12 chances that H₂ or CH₄ reacts at a collision with a metal were 1.6 decades off, too high in 12, which passes (rev-vdW-DF2 was 1.0 decades off, too high in 10, and passes). The 43 full layers' densities were 27% off, which misses. On metals the outcome was right for 42 of 43 molecules that react on heating, and 18 of 27 that leave whole, which misses. Another 5 of its slowest cases hadn't ended. No rate was checked for a precursor of Mo, Ru or Hf, on a native oxide, or for any precursor on a layer. The SiO₂ slab isn't in its lowest form. The values here count from the slab as it was prepared, unless they say otherwise.", "definitions": "Energies are electronic ones, in eV, with no zero-point term. A binding energy, a top and a reaction energy count from the surface and the molecule apart, and are negative where they lie lower. A reaction's top is its highest saddle, or what stands in for one, and its products may lie higher still. Its barrier is that top above the whole molecule's bound state, as it's given. No barrier was searched between that state and the gas or a path's start, so the desorption barrier is taken as the binding's size. A reaction's values are those of the site where its path was followed, and its product may lie lower at another. A table of the fastest reaction's rates takes each method's own fastest at each temperature. A star marks what is bound to the surface, and ·H a molecule or ligand that has taken up a hydrogen.", "rates": {"about": "Rates are by transition-state theory, from each named method's energies on r²SCAN+rVV10's structures, with a value for each temperature. The spread is the range of the methods' logarithms. rev-vdW-DF2 and optB88-vdW are close kin, so their agreement shows little. Gases are ideal, with their translation, rigid rotation, symmetry number and spin. Calculated vibrations are r²SCAN+rVV10's harmonic ones, of the whole molecule and of the surface's light atoms that it engages. A small imaginary one counts as real, and any under 50 cm⁻¹ is raised to that. Estimated vibrations come from a rule of ours, which turns a gas's rigid motions into soft vibrations and is fitted to calculated ones, so their prefactors are only typical ones. On 919 calculated states, most of them outside that fit, it misses the free energy's thermal part by 12% on average (about 13-fold in a rate at 280 °C), and by far more with bulky ligands, so it's shifted to match a like calculated state where there is one. Every site is taken to cover 0.2 nm², to match the calculated one, to ignore its neighbours and to trap each molecule that strikes it while it's empty. Desorption follows from that by detailed balance. “At once” marks a constant over kT/h, about 10¹³ s⁻¹, where this theory fails and no spread is given. A reaction's rate is how fast an unreacted site is converted for good, if that were its only reaction. A product can fall back until its by-product leaves, or until a further step uses it up, which is assumed to take a second. Only the time that a site spends unreacted is counted, so a rate can exceed that step's. An H atom that splits off an arriving molecule on a metal is assumed not to return. The rate includes the wait for a molecule, so it can't exceed the collisions, and methods that all reach that limit may still differ on the barrier. Tunnelling, other conformers and a weakly bound molecule's free gliding are left out, so the spread isn't the whole error. These are single steps on an ideal face, and not rates of growth.", "celsius": [150, 250, 350], "pressures_Pa": {"precursor": 10, "co-reactant": 100}}, "surfaces": {"W(110)": {"is": "bare W(110)", "work_function_eV": {"r²SCAN+rVV10": 4.99}}, "SiO₂": {"is": "amorphous SiO₂ with 4.1 OH per nm²", "note": "This is one patch of 1.5 nm² of one glass, whose sites differ from each other and from other patches'. It has strained small rings, and hollows about 5 Å deep.", "slab's_band_edges_from_the_vacuum_eV": {"r²SCAN+rVV10": {"highest_filled": -8.15, "lowest_empty": -1.93}, "HSE06-D3(BJ)": {"highest_filled": -9.09, "lowest_empty": -1.75}}}}, "precursor_on_the_clean_surfaces": {"W(110)": {"cell": "1.13 nm², 64 atoms before the gas, 3×3 k-points and 510 eV", "doubts": ["Some of these results are doubtful; see the notes after them."], "whole_molecule": {"shortest_distances_Å": {"its Ru to the face's W": 2.47, "its C to the face's W": 2.16}, "its_most_stretched_bond": "Ru–C, by 51%", "bader_charge_of_the_bound_molecule_e": -2.15, "binding_energy_eV": {"r²SCAN+rVV10": -4.22, "rev-vdW-DF2": -3.71, "optB88-vdW": -3.42, "spread": "0.80 eV (19%)"}, "vibrations": "calculated", "desorption": {"log10_prefactor_per_second_at_250_C": 17.9, "log10_rate_constant_per_second": {"r²SCAN+rVV10": [-34.0, -24.1, -17.4], "rev-vdW-DF2": [-28.0, -19.2, -13.2], "optB88-vdW": [-24.5, -16.3, -10.9], "spread": [9.5, 7.8, 6.5]}}}, "fastest_reaction_by_r²SCAN+rVV10_at_250_C": {"equation": "RuCp₂ → Ru(C₅H₅)* + C₅H₅*", "doubts": ["Some of these results are doubtful; see the notes after them."], "sort": "scission of its Ru–C₅H₅ bond", "lengths_at_its_top_Å": {"Ru–C, parting": 5.61}, "bader_charge_of_the_gas's_atoms_at_its_end_e": -1.96, "barrier_eV": {"r²SCAN+rVV10": 0.59, "rev-vdW-DF2": 0.59, "optB88-vdW": 0.4, "spread": "0.19 eV (32%)"}, "vibrations": "calculated", "log10_prefactor_per_second_at_250_C": 13.7, "notes_on_the_results": {"doubts": ["One of its bonds parts where no saddle was located, so its saddle is that of another stage.", "On its path the molecule comes near its periodic image, so the values include that contact."]}}, "other_reactions": [{"equation": "RuCp₂ → C₁₀H₉Ru* + H*, by C–H scission", "doubts": ["Some of these results are doubtful; see the notes after them."], "notes_on_the_results": {"doubts": ["On its path the molecule comes near its periodic image, so the values include that contact."]}}], "notes_on_the_results": {"doubts": ["The bound molecule comes within 2.7 Å of its periodic image, so its energy includes that contact.", "The bound molecule has a bond far longer than in the gas (Ru–C, by 51%), so it's only loosely called whole. Its binding, and the barriers that count from it, are those of a molecule that has already opened or partly come apart."]}}}, "co_reactant_on_the_clean_surface": {"W(110)": {"cell": "1.13 nm², 64 atoms before the gas, 3×3 k-points and 510 eV", "doubts": ["Some of these results are doubtful; see the notes after them."], "whole_molecule": {"shortest_distances_Å": {"its H to the face's W": 1.87}, "its_most_stretched_bond": "H–H, by 21%", "bader_charge_of_the_bound_molecule_e": -0.18, "binding_energy_eV": {"r²SCAN+rVV10": -0.57, "rev-vdW-DF2": -0.42, "optB88-vdW": -0.35, "spread": "0.22 eV (39%)"}, "vibrations": "calculated", "desorption": {"log10_prefactor_per_second_at_250_C": 14.7, "log10_rate_constant_per_second": {"r²SCAN+rVV10": [8.5, 9.7, 10.5], "rev-vdW-DF2": [10.3, 11.1, 11.7], "optB88-vdW": [11.1, 11.8, 12.3], "spread": [2.6, 2.1, 1.8]}}}, "fastest_reaction_by_r²SCAN+rVV10_at_250_C": {"equation": "H₂ → H* + H*", "sort": "scission of its H–H bond", "lengths_at_its_top_Å": {"H–H, parting": 1.04}, "bader_charge_of_the_gas's_atoms_at_its_end_e": -0.98, "barrier_eV": {"r²SCAN+rVV10": 0.03, "rev-vdW-DF2": 0.04, "optB88-vdW": 0.05, "spread": "0.02 eV"}, "top_eV": {"r²SCAN+rVV10": -0.55, "rev-vdW-DF2": -0.38, "optB88-vdW": -0.3, "spread": "0.25 eV (45%)"}, "reaction_energy_eV": {"r²SCAN+rVV10": -1.77, "rev-vdW-DF2": -1.44, "optB88-vdW": -1.34, "spread": "0.43 eV (24%)"}, "vibrations": "calculated"}, "log10_rate_of_the_fastest_reaction_per_site_per_second": {"r²SCAN+rVV10": [6.3, 6.2, 6.2], "rev-vdW-DF2": [6.3, 6.2, 6.1], "optB88-vdW": [6.2, 6.2, 6.1], "spread": [0.1, 0.0, 0.1]}, "notes_on_the_results": {"doubts": ["The bound molecule has a bond far longer than in the gas (H–H, by 21%), so it's only loosely called whole."]}}}, "co_reactant_on_what_the_precursor_leaves_at_250_C": {"SiO₂": {"the_fragment": "It's the product of O–H* + RuCp₂ → O–Ru(C₅H₅)* + CpH. The fragment is taken as given. An atom that is called the face's may be the fragment's.", "cell": "1.45 nm², 111 atoms before the gas, 1×1 k-points and 540 eV", "whole_molecule": {"shortest_distances_Å": {"its H to the face's Ru": 1.76}, "its_most_stretched_bond": "H–H, by 13%", "bader_charge_of_the_bound_molecule_e": -0.02, "binding_energy_eV": {"r²SCAN+rVV10": -0.39, "rev-vdW-DF2": -0.32, "optB88-vdW": -0.32, "HSE06-D3(BJ)": -0.38, "ωB97M-V": -0.4, "spread": "0.08 eV (21%)"}, "vibrations": "calculated", "desorption": {"log10_prefactor_per_second_at_250_C": 15.2, "log10_rate_constant_per_second": {"r²SCAN+rVV10": [11.8, 12.4, 12.9], "rev-vdW-DF2": [12.6, "at once", "at once"], "optB88-vdW": [12.6, "at once", "at once"], "HSE06-D3(BJ)": [11.9, 12.5, 13.0], "ωB97M-V": [11.7, 12.3, 12.8], "spread": [0.9, null, null]}}}, "fastest_reaction_by_r²SCAN+rVV10_at_250_C": {"equation": "Ru(C₅H₅)* + H₂ → RuH* + CpH", "doubts": ["Some of these results are doubtful; see the notes after them."], "sort": "transfer of its hydrogen to the fragment's C₅H₅", "lengths_at_its_top_Å": {"H–H, parting": 3.1, "H–C, forming": 1.1, "Ru–H, forming": 1.58}, "barrier_eV": {"r²SCAN+rVV10": 1.33, "rev-vdW-DF2": 1.29, "optB88-vdW": 1.24, "HSE06-D3(BJ)": 1.42, "ωB97M-V": 1.52, "spread": "0.28 eV (21%)"}, "top_eV": {"r²SCAN+rVV10": 0.94, "rev-vdW-DF2": 0.97, "optB88-vdW": 0.92, "HSE06-D3(BJ)": 1.04, "ωB97M-V": 1.13, "spread": "0.21 eV (22%)"}, "reaction_energy_with_the_by_product_in_the_gas_eV": {"r²SCAN+rVV10": 4.0, "rev-vdW-DF2": 4.14, "optB88-vdW": 4.1, "HSE06-D3(BJ)": 3.87, "ωB97M-V": 3.74, "spread": "0.40 eV (10%)"}, "the_same_with_the_product_settled_to_a_lower_form_which_the_rates_do_not_use_eV": {"r²SCAN+rVV10": 2.6, "rev-vdW-DF2": 2.95, "optB88-vdW": 2.92, "HSE06-D3(BJ)": 2.49, "ωB97M-V": 2.49, "spread": "0.46 eV (18%)"}, "desorption_barrier_of_the_by_product_eV": {"r²SCAN+rVV10": 4.0, "rev-vdW-DF2": 4.05, "optB88-vdW": 4.04, "HSE06-D3(BJ)": 3.75, "ωB97M-V": 3.51, "spread": "0.54 eV (14%)"}, "vibrations": "calculated", "log10_prefactor_per_second_at_250_C": 12.4, "notes_on_the_results": {"doubts": ["By r²SCAN+rVV10 at 250 °C its product mostly falls back, so its rate rests on the assumed further step, and would be higher if that is quicker.", "Another proposed path, which might be lower, came to nothing in DFT."]}}, "log10_rate_of_the_fastest_reaction_per_site_per_second": {"r²SCAN+rVV10": [-12.3, -11.9, -11.7], "rev-vdW-DF2": [-13.2, -12.7, -12.3], "optB88-vdW": [-12.9, -12.4, -12.1], "HSE06-D3(BJ)": [-13.6, -12.9, -12.5], "ωB97M-V": [-15.0, -14.1, -13.5], "spread": [2.7, 2.2, 1.8]}, "other_reactions": [{"equation": "Ru(C₅H₅)* + H₂ → RuH(C₅H₅)* + H*, with that H on an atom that held the fragment", "r²SCAN+rVV10": {"top_eV": 0.51, "reaction_energy_eV": 0.4}, "notes_on_the_results": {"doubts": ["At 250 °C its product mostly falls back."]}}]}}, "comparison": {"about": "These are calculated steps on ideal slabs, and no forecast of whether or where a film grows, even where the methods agree. A rule that we built on such steps called 22 of 50 published cases of selective deposition rightly (44%), where always saying “no selectivity” gets 25. What follows comes from the same states as the rates above. The precursor's uptake is how often an empty site gains it for at least a second. Where the bound molecule stays that long, every collision is assumed to count, less any that a calculated saddle before that state turns back. Otherwise it's the collisions times the chance of its likeliest reaction that leaves its central atom there. It has a range where a product can fall back or carry that atom off, or where the whole molecule, if it ignored its neighbours, would fill most sites but leaves within a second, as the further step that uses that state up takes a second or no time. Where r²SCAN+rVV10 has a by-product leave within that second, its calculated exit is the further step, and gives no range.", "log10_of_the_precursor's_uptake_on_W(110)_over_that_on_SiO₂": {"r²SCAN+rVV10": ["12.3 to 17.2", 14.6, 12.2], "rev-vdW-DF2": ["13.1 to 17.4", 14.6, 12.2], "optB88-vdW": ["8.4 to 13.1", 11.6, 9.7], "spread": [4.7, 3.0, 2.5]}, "at_250_C": "By r²SCAN+rVV10, on W(110) the precursor binds by 4.2 eV and stays, and is assumed to be taken up at every collision, which is an upper limit, as any barrier on its way in is left out. On W(110) its bound state already has a bond far longer than in the gas, and so is partly reacted. On SiO₂ the precursor is taken up by reacting (O–H* + RuCp₂ → O–Ru(C₅H₅)* + CpH), at under 10^-10 s⁻¹. Its calculated uptake is at least tenfold faster on W(110) by all 3 methods."}, "run_times": {"about": "Measured hours of all the calculations that this pair draws on, most of which other records share. A card is a GPU.", "programs": ["dft", "dft", "PET-MAD-S 1.6.0", "simple-dftd3 1.7"], "r²SCAN+rVV10": {"core_hours": 590.81}, "rev-vdW-DF2": {"core_hours": 33.18}, "optB88-vdW": {"core_hours": 46.06}, "HSE06-D3(BJ)": {"core_hours": 29.04, "card_hours": 0.06}, "ωB97M-V": {"core_hours": 95.82, "card_hours": 0.15}, "searches, and other runs": {"core_hours": 162.93, "card_hours": 0.12}}}